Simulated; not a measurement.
{"formula": "Ag2HfF8", "space_group": "P-3m1", "property": "effective masses", "method": {"name": "r²SCAN without spin–orbit coupling or phonons, as the bare bands' conductivity masses, averaged over each edge's carriers at 300 K", "program": "The DFT code and BoltzTraP2 26.3.1", "known_error": "We have no test on magnets, whose masses depend strongly on the functional."}, "notes": ["A carrier's mass is the harmonic mean over directions.", "The distance to the next band is the least at one k-point, among the states within 0.1 eV of the edge.", "Spin–orbit coupling splits a degenerate valence top, and can make the holes' density-of-states mass lighter.", "The moments are held in their order, which a real crystal may have lost at 300 K. Another order, even of nearly the same energy, can halve or double a heavy mass.", "The remaining notes are on the crystal's structure and ground state.", "r²SCAN can choose the wrong magnetic order, or give one to a crystal that really has none."], "caution": "Some of these results are doubtful; see the notes after them.", "structure": {"cell": {"a": 6.761, "c": 4.156}, "sites": [["Ag", "2d", "1/3", "2/3", 0.262], ["Hf", "1a", 0, 0, 0], ["F", "2d", "1/3", "2/3", 0.7621], ["F", "6i", 0.1449, 0.8551, 0.2547]], "relaxed_in": "r²SCAN", "starting_structure": "a calculated one from the Alexandria database"}, "values": {"electron_mass_mₑ": 1.1, "electron_masses_by_direction_mₑ": {"in the ab plane": 14, "along c": 0.38}, "electron_density_of_states_mass_mₑ": 3.8, "effective_density_of_conduction_states_at_300_K_per_cm3": 1.9e+20, "distance_to_the_next_conduction_band_of_its_spin_eV": 0.0, "hole_mass_mₑ": 0.62, "hole_masses_by_direction_mₑ": {"in the ab plane": 22, "along c": 0.21}, "hole_density_of_states_mass_mₑ": 7.5, "effective_density_of_valence_states_at_300_K_per_cm3": 5.2e+20, "distance_to_the_next_valence_band_of_its_spin_eV": 0.0}, "ground_state": {"method": "r²SCAN", "program": "dft", "energy_above_hull_meV_per_atom": 121, "magnetic_order": "antiferromagnetic"}, "notes_on_the_results": {"notes": ["Two bands of one spin meet at the valence top, to within 5 meV.", "The gap of these bands, 0.85 eV, is well under HSE06's, 2.75, so a light band's mass is probably too light.", "The magnetic cell is twice as large as the crystal's primitive cell. That folds the bands, so the next band can be the same one, brought from another wavevector.", "The remaining notes are on the crystal's structure and ground state.", "Without a U, the gap in r²SCAN of a compound with moments on an open d shell can be several times too narrow."]}, "run_times": {"this_property": ["r²SCAN single point with band energies, 6 runs (22 atoms, 144 k-points, spin-polarised): from 20 s (bands at 24 k-points) to 1.7 min (bands at 320 k-points) on 16 vCPUs (AMD EPYC), summing to 5.8 min.", "BoltzTraP2, band interpolation and Boltzmann transport (22 atoms, 20 bands, 648 irreducible k-points): 22 s on 4 vCPUs (AMD EPYC).", "Together these used 95 vCPU-minutes."]}}